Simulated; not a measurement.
{"series": "on hydroxylated monoclinic ZrO₂(-111), with 4.5 bridging OH per nm²: first TiL₄ binds at O–H and loses L as HL; and in this step H₂O replaces the grafted group's L with OH, releasing HL", "what_changes": "the ligand L", "about": "These values are gathered from the members' own records, and the series may have further members that aren't given here. A pair of members is compared in the methods that have both. The methods disagree on it if two put it in opposite orders, each by more than any stated margin, and it's otherwise too close to tell if one is within that margin. Signs are counted likewise. A percentage is null where the mean size is within the margin. Agreement between methods doesn't show that they're right.", "quantities": [{"quantity": "the barrier from the lowest earlier minimum on the surface to the saddle, in eV", "methods_and_checks": ["Plane-wave PAW DFT on slabs in VASP 6.6.1, with no zero-point terms. A learned potential proposed the structures, r²SCAN+rVV10 converged them, and any other method is a single point on those. This sort of step missed our check against measurements. Against 4 measured apparent activation energies, of silanes with silica's OH and of water with Al–CH₃, with zero-point terms added, r²SCAN+rVV10 was off by 0.27 eV on average (31% of their mean size), and too low in 2. On the same structures the error was 0.26 eV (30%) in HSE06-D3(BJ), 0.28 eV (33%) in rev-vdW-DF2, 0.48 eV (56%) in RPBE. Of 5 differences over 0.3 eV between those cases, r²SCAN+rVV10 had the right sign in 3, and was off by 0.45 eV (55%) on average. One reference was measured in supercritical CO₂, and one is our slope through two measured rates. No barrier of a metal precursor, or on a nitride, was checked. As a rough test of energies, one molecule's ligand exchanges in r²SCAN+rVV10 released this share of a whole cycle's measured heat, which includes the film's condensation: 72% for Al₂O₃. These checks, and any counts of repeated searches, are from calculations in our DFT code, another code. On our DFT code's structures for 81 cases, VASP's barriers and energies differed from that code's by a mean 0.016 eV in r²SCAN+rVV10 (1.4% of their mean size), by 0.009 eV or less in HSE06-D3(BJ) and RPBE (under 1%), and by 0.031 eV in rev-vdW-DF2 (3%). In the 38 quickest of 64 cases that were repeated whole, r²SCAN+rVV10's values differed by a median 0.013 eV (1%). But three of those searches ended with another path or site, and had values up to fourfold, or 1.5 eV, apart. RPBE has no dispersion term, so can put a state that dispersion binds, as it does a large adsorbed molecule, far too high. The methods' agreement is therefore also counted without it."], "members": [{"member": "Cl", "note": "Its own record lists a doubt. It counts from the gas bound at another site. Its saddle is very loose, or another motion's.", "r²SCAN+rVV10": 0.92, "HSE06-D3(BJ)": 0.93, "rev-vdW-DF2": 0.86, "RPBE": 0.78}, {"member": "NMe₂", "note": "Its own record lists a doubt. It counts from the gas bound at another site.", "r²SCAN+rVV10": 1.41, "HSE06-D3(BJ)": 1.48, "rev-vdW-DF2": 1.36, "RPBE": 1.34}, {"member": "OiPr", "r²SCAN+rVV10": 0.73, "HSE06-D3(BJ)": 0.83, "rev-vdW-DF2": 0.8, "RPBE": 1.14}], "agreement": {"margin": 0.03, "all methods but RPBE": {"on_each_member's_sign": {"agree": 3, "disagree": 0}, "on_each_pair's_order": {"agree": 3, "disagree": 0}}, "all methods": {"on_each_member's_sign": {"agree": 3, "disagree": 0}, "on_each_pair's_order": {"agree": 2, "disagree": 1}}, "HSE06-D3(BJ) against r²SCAN+rVV10": {"on_each_member's_sign": {"agree": 3, "disagree": 0}, "on_each_pair's_order": {"agree": 3, "disagree": 0}, "mean_difference": 0.06, "mean_absolute_difference_as_percent_of_the_mean_size": 5.9, "mean_absolute_difference_in_changes_between_members_as_percent_of_their_mean_size": 13.2}, "rev-vdW-DF2 against r²SCAN+rVV10": {"on_each_member's_sign": {"agree": 3, "disagree": 0}, "on_each_pair's_order": {"agree": 3, "disagree": 0}, "mean_difference": -0.0133, "mean_absolute_difference_as_percent_of_the_mean_size": 5.9, "mean_absolute_difference_in_changes_between_members_as_percent_of_their_mean_size": 19.1}, "RPBE against r²SCAN+rVV10": {"on_each_member's_sign": {"agree": 3, "disagree": 0}, "on_each_pair's_order": {"agree": 2, "disagree": 1}, "mean_difference": 0.0667, "mean_absolute_difference_as_percent_of_the_mean_size": 20.3, "mean_absolute_difference_in_changes_between_members_as_percent_of_their_mean_size": 80.9}}}, {"quantity": "the largest rise on the whole way from the reactants to the products, any desorption included, in eV", "methods_and_checks": ["Plane-wave PAW DFT on slabs in VASP 6.6.1, with no zero-point terms. A learned potential proposed the structures, r²SCAN+rVV10 converged them, and any other method is a single point on those. This sort of step missed our check against measurements. Against 4 measured apparent activation energies, of silanes with silica's OH and of water with Al–CH₃, with zero-point terms added, r²SCAN+rVV10 was off by 0.27 eV on average (31% of their mean size), and too low in 2. On the same structures the error was 0.26 eV (30%) in HSE06-D3(BJ), 0.28 eV (33%) in rev-vdW-DF2, 0.48 eV (56%) in RPBE. Of 5 differences over 0.3 eV between those cases, r²SCAN+rVV10 had the right sign in 3, and was off by 0.45 eV (55%) on average. One reference was measured in supercritical CO₂, and one is our slope through two measured rates. No barrier of a metal precursor, or on a nitride, was checked. As a rough test of energies, one molecule's ligand exchanges in r²SCAN+rVV10 released this share of a whole cycle's measured heat, which includes the film's condensation: 72% for Al₂O₃. These checks, and any counts of repeated searches, are from calculations in our DFT code, another code. On our DFT code's structures for 81 cases, VASP's barriers and energies differed from that code's by a mean 0.016 eV in r²SCAN+rVV10 (1.4% of their mean size), by 0.009 eV or less in HSE06-D3(BJ) and RPBE (under 1%), and by 0.031 eV in rev-vdW-DF2 (3%). In the 38 quickest of 64 cases that were repeated whole, r²SCAN+rVV10's values differed by a median 0.013 eV (1%). But three of those searches ended with another path or site, and had values up to fourfold, or 1.5 eV, apart. RPBE has no dispersion term, so can put a state that dispersion binds, as it does a large adsorbed molecule, far too high. The methods' agreement is therefore also counted without it."], "members": [{"member": "Cl", "note": "Its own record lists a doubt. It counts from the gas bound at another site.", "r²SCAN+rVV10": 1.29, "HSE06-D3(BJ)": 1.37, "rev-vdW-DF2": 1.2, "RPBE": 0.78}, {"member": "NMe₂", "note": "Its own record lists a doubt. It counts from the gas bound at another site.", "r²SCAN+rVV10": 1.41, "HSE06-D3(BJ)": 1.48, "rev-vdW-DF2": 1.36, "RPBE": 1.34}, {"member": "OiPr", "r²SCAN+rVV10": 0.89, "HSE06-D3(BJ)": 0.9, "rev-vdW-DF2": 0.84, "RPBE": 1.14}], "agreement": {"margin": 0.03, "all methods but RPBE": {"on_each_member's_sign": {"agree": 3, "disagree": 0}, "on_each_pair's_order": {"agree": 3, "disagree": 0}}, "all methods": {"on_each_member's_sign": {"agree": 3, "disagree": 0}, "on_each_pair's_order": {"agree": 2, "disagree": 1}}, "HSE06-D3(BJ) against r²SCAN+rVV10": {"on_each_member's_sign": {"agree": 3, "disagree": 0}, "on_each_pair's_order": {"agree": 3, "disagree": 0}, "mean_difference": 0.0533, "mean_absolute_difference_as_percent_of_the_mean_size": 4.5, "mean_absolute_difference_in_changes_between_members_as_percent_of_their_mean_size": 13.5}, "rev-vdW-DF2 against r²SCAN+rVV10": {"on_each_member's_sign": {"agree": 3, "disagree": 0}, "on_each_pair's_order": {"agree": 3, "disagree": 0}, "mean_difference": -0.0633, "mean_absolute_difference_as_percent_of_the_mean_size": 5.3, "mean_absolute_difference_in_changes_between_members_as_percent_of_their_mean_size": 7.7}, "RPBE against r²SCAN+rVV10": {"on_each_member's_sign": {"agree": 3, "disagree": 0}, "on_each_pair's_order": {"agree": 2, "disagree": 1}, "mean_difference": -0.11, "mean_absolute_difference_as_percent_of_the_mean_size": 23.1, "mean_absolute_difference_in_changes_between_members_as_percent_of_their_mean_size": 146.2}}}, {"quantity": "the saddle's energy from the gas, in eV", "methods_and_checks": ["Plane-wave PAW DFT on slabs in VASP 6.6.1, with no zero-point terms. A learned potential proposed the structures, r²SCAN+rVV10 converged them, and any other method is a single point on those. This sort of step missed our check against measurements. Against 4 measured apparent activation energies, of silanes with silica's OH and of water with Al–CH₃, with zero-point terms added, r²SCAN+rVV10 was off by 0.27 eV on average (31% of their mean size), and too low in 2. On the same structures the error was 0.26 eV (30%) in HSE06-D3(BJ), 0.28 eV (33%) in rev-vdW-DF2, 0.48 eV (56%) in RPBE. Of 5 differences over 0.3 eV between those cases, r²SCAN+rVV10 had the right sign in 3, and was off by 0.45 eV (55%) on average. One reference was measured in supercritical CO₂, and one is our slope through two measured rates. No barrier of a metal precursor, or on a nitride, was checked. As a rough test of energies, one molecule's ligand exchanges in r²SCAN+rVV10 released this share of a whole cycle's measured heat, which includes the film's condensation: 72% for Al₂O₃. These checks, and any counts of repeated searches, are from calculations in our DFT code, another code. On our DFT code's structures for 81 cases, VASP's barriers and energies differed from that code's by a mean 0.016 eV in r²SCAN+rVV10 (1.4% of their mean size), by 0.009 eV or less in HSE06-D3(BJ) and RPBE (under 1%), and by 0.031 eV in rev-vdW-DF2 (3%). In the 38 quickest of 64 cases that were repeated whole, r²SCAN+rVV10's values differed by a median 0.013 eV (1%). But three of those searches ended with another path or site, and had values up to fourfold, or 1.5 eV, apart. RPBE has no dispersion term, so can put a state that dispersion binds, as it does a large adsorbed molecule, far too high. The methods' agreement is therefore also counted without it."], "members": [{"member": "Cl", "note": "Its own record lists a doubt. Its saddle is very loose, or another motion's.", "r²SCAN+rVV10": -0.4, "HSE06-D3(BJ)": -0.38, "rev-vdW-DF2": -0.34, "RPBE": -0.01}, {"member": "NMe₂", "note": "Its own record lists a doubt.", "r²SCAN+rVV10": 0.21, "HSE06-D3(BJ)": 0.36, "rev-vdW-DF2": 0.29, "RPBE": 0.85}, {"member": "OiPr", "r²SCAN+rVV10": 0.13, "HSE06-D3(BJ)": 0.24, "rev-vdW-DF2": 0.25, "RPBE": 0.94}], "agreement": {"margin": 0.03, "all methods but RPBE": {"on_each_member's_sign": {"agree": 3, "disagree": 0}, "on_each_pair's_order": {"agree": 3, "disagree": 0}}, "all methods": {"on_each_member's_sign": {"agree": 2, "disagree": 0, "too_close_to_tell": 1}, "on_each_pair's_order": {"agree": 2, "disagree": 1}}, "HSE06-D3(BJ) against r²SCAN+rVV10": {"on_each_member's_sign": {"agree": 3, "disagree": 0}, "on_each_pair's_order": {"agree": 3, "disagree": 0}, "mean_difference": 0.0933, "mean_absolute_difference_as_percent_of_the_mean_size": 37.8, "mean_absolute_difference_in_changes_between_members_as_percent_of_their_mean_size": 21.3}, "rev-vdW-DF2 against r²SCAN+rVV10": {"on_each_member's_sign": {"agree": 3, "disagree": 0}, "on_each_pair's_order": {"agree": 3, "disagree": 0}, "mean_difference": 0.0867, "mean_absolute_difference_as_percent_of_the_mean_size": 35.1, "mean_absolute_difference_in_changes_between_members_as_percent_of_their_mean_size": 9.8}, "RPBE against r²SCAN+rVV10": {"on_each_member's_sign": {"agree": 2, "disagree": 0, "too_close_to_tell": 1}, "on_each_pair's_order": {"agree": 2, "disagree": 1}, "mean_difference": 0.613, "mean_absolute_difference_as_percent_of_the_mean_size": 248.6, "mean_absolute_difference_in_changes_between_members_as_percent_of_their_mean_size": 68.9}}}, {"quantity": "the adsorption energy, in eV", "methods_and_checks": ["Plane-wave PAW DFT on slabs in VASP 6.6.1, with no zero-point terms. A learned potential proposed the structures, r²SCAN+rVV10 converged them, and any other method is a single point on those. This sort of step missed our check against measurements. Against 4 measured apparent activation energies, of silanes with silica's OH and of water with Al–CH₃, with zero-point terms added, r²SCAN+rVV10 was off by 0.27 eV on average (31% of their mean size), and too low in 2. On the same structures the error was 0.26 eV (30%) in HSE06-D3(BJ), 0.28 eV (33%) in rev-vdW-DF2, 0.48 eV (56%) in RPBE. Of 5 differences over 0.3 eV between those cases, r²SCAN+rVV10 had the right sign in 3, and was off by 0.45 eV (55%) on average. One reference was measured in supercritical CO₂, and one is our slope through two measured rates. No barrier of a metal precursor, or on a nitride, was checked. As a rough test of energies, one molecule's ligand exchanges in r²SCAN+rVV10 released this share of a whole cycle's measured heat, which includes the film's condensation: 72% for Al₂O₃. These checks, and any counts of repeated searches, are from calculations in our DFT code, another code. On our DFT code's structures for 81 cases, VASP's barriers and energies differed from that code's by a mean 0.016 eV in r²SCAN+rVV10 (1.4% of their mean size), by 0.009 eV or less in HSE06-D3(BJ) and RPBE (under 1%), and by 0.031 eV in rev-vdW-DF2 (3%). In the 38 quickest of 64 cases that were repeated whole, r²SCAN+rVV10's values differed by a median 0.013 eV (1%). But three of those searches ended with another path or site, and had values up to fourfold, or 1.5 eV, apart. RPBE has no dispersion term, so can put a state that dispersion binds, as it does a large adsorbed molecule, far too high. The methods' agreement is therefore also counted without it."], "members": [{"member": "Cl", "note": "Its own record lists a doubt. In its adsorbed state a bond of the surface's own has already changed.", "r²SCAN+rVV10": -1.32, "HSE06-D3(BJ)": -1.31, "rev-vdW-DF2": -1.2, "RPBE": -0.79}, {"member": "NMe₂", "note": "Its own record lists a doubt.", "r²SCAN+rVV10": -1.2, "HSE06-D3(BJ)": -1.12, "rev-vdW-DF2": -1.07, "RPBE": -0.48}, {"member": "OiPr", "r²SCAN+rVV10": -0.61, "HSE06-D3(BJ)": -0.59, "rev-vdW-DF2": -0.55, "RPBE": -0.2}], "agreement": {"margin": 0.03, "all methods but RPBE": {"on_each_member's_sign": {"agree": 3, "disagree": 0}, "on_each_pair's_order": {"agree": 3, "disagree": 0}}, "all methods": {"on_each_member's_sign": {"agree": 3, "disagree": 0}, "on_each_pair's_order": {"agree": 3, "disagree": 0}}, "HSE06-D3(BJ) against r²SCAN+rVV10": {"on_each_member's_sign": {"agree": 3, "disagree": 0}, "on_each_pair's_order": {"agree": 3, "disagree": 0}, "mean_difference": 0.0367, "mean_absolute_difference_as_percent_of_the_mean_size": 3.5, "mean_absolute_difference_in_changes_between_members_as_percent_of_their_mean_size": 9.9}, "rev-vdW-DF2 against r²SCAN+rVV10": {"on_each_member's_sign": {"agree": 3, "disagree": 0}, "on_each_pair's_order": {"agree": 3, "disagree": 0}, "mean_difference": 0.103, "mean_absolute_difference_as_percent_of_the_mean_size": 9.9, "mean_absolute_difference_in_changes_between_members_as_percent_of_their_mean_size": 9.9}, "RPBE against r²SCAN+rVV10": {"on_each_member's_sign": {"agree": 3, "disagree": 0}, "on_each_pair's_order": {"agree": 3, "disagree": 0}, "mean_difference": 0.553, "mean_absolute_difference_as_percent_of_the_mean_size": 53.0, "mean_absolute_difference_in_changes_between_members_as_percent_of_their_mean_size": 43.7}}}, {"quantity": "the reaction energy, in eV", "methods_and_checks": ["Plane-wave PAW DFT on slabs in VASP 6.6.1, with no zero-point terms. A learned potential proposed the structures, r²SCAN+rVV10 converged them, and any other method is a single point on those. This sort of step missed our check against measurements. Against 4 measured apparent activation energies, of silanes with silica's OH and of water with Al–CH₃, with zero-point terms added, r²SCAN+rVV10 was off by 0.27 eV on average (31% of their mean size), and too low in 2. On the same structures the error was 0.26 eV (30%) in HSE06-D3(BJ), 0.28 eV (33%) in rev-vdW-DF2, 0.48 eV (56%) in RPBE. Of 5 differences over 0.3 eV between those cases, r²SCAN+rVV10 had the right sign in 3, and was off by 0.45 eV (55%) on average. One reference was measured in supercritical CO₂, and one is our slope through two measured rates. No barrier of a metal precursor, or on a nitride, was checked. As a rough test of energies, one molecule's ligand exchanges in r²SCAN+rVV10 released this share of a whole cycle's measured heat, which includes the film's condensation: 72% for Al₂O₃. These checks, and any counts of repeated searches, are from calculations in our DFT code, another code. On our DFT code's structures for 81 cases, VASP's barriers and energies differed from that code's by a mean 0.016 eV in r²SCAN+rVV10 (1.4% of their mean size), by 0.009 eV or less in HSE06-D3(BJ) and RPBE (under 1%), and by 0.031 eV in rev-vdW-DF2 (3%). In the 38 quickest of 64 cases that were repeated whole, r²SCAN+rVV10's values differed by a median 0.013 eV (1%). But three of those searches ended with another path or site, and had values up to fourfold, or 1.5 eV, apart. RPBE has no dispersion term, so can put a state that dispersion binds, as it does a large adsorbed molecule, far too high. The methods' agreement is therefore also counted without it."], "members": [{"member": "Cl", "note": "Its own record lists a doubt.", "r²SCAN+rVV10": -0.09, "HSE06-D3(BJ)": 0.0, "rev-vdW-DF2": -0.06, "RPBE": -0.08}, {"member": "NMe₂", "note": "Its own record lists a doubt.", "r²SCAN+rVV10": -0.86, "HSE06-D3(BJ)": -0.79, "rev-vdW-DF2": -0.82, "RPBE": -1.47}, {"member": "OiPr", "r²SCAN+rVV10": 0.19, "HSE06-D3(BJ)": 0.24, "rev-vdW-DF2": 0.17, "RPBE": -0.5}], "agreement": {"margin": 0.03, "all methods but RPBE": {"on_each_member's_sign": {"agree": 2, "disagree": 0, "too_close_to_tell": 1}, "on_each_pair's_order": {"agree": 3, "disagree": 0}}, "all methods": {"on_each_member's_sign": {"agree": 1, "disagree": 1, "too_close_to_tell": 1}, "on_each_pair's_order": {"agree": 2, "disagree": 1}}, "HSE06-D3(BJ) against r²SCAN+rVV10": {"on_each_member's_sign": {"agree": 2, "disagree": 0, "too_close_to_tell": 1}, "on_each_pair's_order": {"agree": 3, "disagree": 0}, "mean_difference": 0.07, "mean_absolute_difference_as_percent_of_the_mean_size": 18.4, "mean_absolute_difference_in_changes_between_members_as_percent_of_their_mean_size": 3.8}, "rev-vdW-DF2 against r²SCAN+rVV10": {"on_each_member's_sign": {"agree": 3, "disagree": 0}, "on_each_pair's_order": {"agree": 3, "disagree": 0}, "mean_difference": 0.0167, "mean_absolute_difference_as_percent_of_the_mean_size": 7.9, "mean_absolute_difference_in_changes_between_members_as_percent_of_their_mean_size": 5.7}, "RPBE against r²SCAN+rVV10": {"on_each_member's_sign": {"agree": 2, "disagree": 1}, "on_each_pair's_order": {"agree": 2, "disagree": 1}, "mean_difference": -0.43, "mean_absolute_difference_as_percent_of_the_mean_size": 114.9, "mean_absolute_difference_in_changes_between_members_as_percent_of_their_mean_size": 66.7}}}]}